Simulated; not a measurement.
{"formula": "La9YMg2", "space_group": "P4/mmm", "property": "magnetic ground state among collinear orders", "method": {"name": "r²SCAN", "program": "dft", "known_error": "On metals with no moment on V to Ni or in an f shell in our tests, it told rightly whether a magnet has a net moment or is an antiferromagnet in 4 of 7, gave moments to 7 of 18 that have no magnetic order, and made weak magnets' moments several times too large. Its competing phases and elements may have used any of our builds. Put on one zero, their energies agreed within 0.13 meV per atom in nine of ten, but about one magnetic run in fifty ended in another state."}, "notes": ["The moments are spins alone, and a site's is that within a sphere whose radius is about 0.4 of its atom's shortest bond.", "A label such as La3 counts that element's sites, in the structure's order.", "r²SCAN can give a metal moments that are too large, or that the real one lacks, and can choose the wrong order."], "caution": "Some of these results are doubtful; see the notes after them.", "values": {"magnetic_order": "antiferromagnetic", "kind_of_order_is_decided_in_this_method": true, "net_moment_μB_per_formula_unit": 0.0, "site_moments_μB": {"La3": [0.29, -0.29], "La4": [0.1, -0.1], "Mg": [0.03, -0.03]}, "list_of_orders": [{"order": "the ground state's order (spins opposed in none of the La3–La3 pairs at 5.07 Å and all at 10.54 Å)", "energy_meV_per_magnetic_atom": -27}, {"order": "spins opposed in all of the La3–La3 pairs at 5.07 Å and all at 10.54 Å", "energy_meV_per_magnetic_atom": -16.9}, {"order": "no moments", "energy_meV_per_magnetic_atom": 0}]}, "structure": {"cell": {"a": 5.202, "c": 15.523}, "sites": [["La", "1a", 0, 0, 0], ["La", "2e", 0, 0.5, 0.5], ["La", "2g", 0, 0, 0.3372], ["La", "4i", 0, 0.5, 0.1697], ["Y", "1c", 0.5, 0.5, 0], ["Mg", "2h", 0.5, 0.5, 0.336]], "relaxed_in": "r²SCAN", "starting_structure": "a calculated one from the Alexandria database"}, "ground_state": {"method": "r²SCAN", "program": "dft", "energy_above_hull_meV_per_atom": 39}, "notes_on_the_results": {"notes": ["By their coarse meshes of k-points, the list's energies can be several meV off.", "Spins are parallel out to 10.40 Å, and opposed in all of the La3–La3 pairs at 10.47 Å and in none at 11.57 Å. The spins form (001) layers 5.0 to 10.5 Å apart, two up and two down.", "This is the lowest state found from 14 collinear starts. The list's distances and energies, per magnetic atom, are from rougher runs with fewer k-points, on the structure relaxed from parallel spins. With the two compared states relaxed and with the full k-points, this state lies 31 meV per magnetic atom below the state without moments. The atoms that count as magnetic here are 2/9 of the La."]}}